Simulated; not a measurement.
{"formula": "MgZnNiMnTi4O12", "space_group": "P1", "property": "magnetic ground state among collinear orders", "method": {"name": "r²SCAN+U (U = 2.4 eV on Ni, 1.7 eV on Mn and 1.4 eV on Ti)", "program": "dft", "known_error": "On oxides and halides with a U in our tests, it told rightly whether a magnet has a net moment or is an antiferromagnet in 158 of 184, missed measured ordered moments by 0.3 μB on average, and gave an order to 10 of 11 that really have none. Its competing phases and elements may have used one too. Put on one zero, their energies agreed within 0.13 meV per atom in nine of ten, but about one magnetic run in fifty ended in another state."}, "notes": ["The moments are spins alone, and a site's is that within a sphere whose radius is about 0.4 of its atom's shortest bond.", "A label such as Ti2 counts that element's sites, in the structure's order.", "In our tests on oxides, the gap in r²SCAN with a U missed measured ones by 0.5 eV on average, and was about as often too wide as too narrow."], "caution": "Some of these results are doubtful; see the notes after them.", "structure": {"cell": {"a": 5.082, "b": 5.494, "c": 8.808, "alpha": 105.41, "beta": 90.03, "gamma": 117.49}, "sites": [["Mg", "1a", -0.0001, -0.0001, 0.0005], ["Zn", "1a", 0.5075, 0.0196, 0.4975], ["Ni", "1a", 0.4415, 0.884, 0.1451], ["Mn", "1a", 0.9271, 0.8582, 0.6388], ["Ti", "1a", 0.1817, 0.3762, 0.3919], ["Ti", "1a", 0.2511, 0.501, 0.7512], ["Ti", "1a", 0.69, 0.3724, 0.8936], ["Ti", "1a", 0.7467, 0.5006, 0.2434], ["O", "1a", 0.0075, 0.675, 0.8016], ["O", "1a", 0.0301, 0.6711, 0.4262], ["O", "1a", 0.4113, 0.2052, 0.7072], ["O", "1a", 0.4272, 0.198, 0.3436], ["O", "1a", 0.4602, 0.1962, 0.0389], ["O", "1a", 0.4611, 0.6721, 0.6007], ["O", "1a", 0.5019, 0.6729, 0.2923], ["O", "1a", 0.5336, 0.6765, 0.9352], ["O", "1a", 0.8995, 0.1936, 0.2063], ["O", "1a", 0.9339, 0.1998, 0.8477], ["O", "1a", 0.9579, 0.2023, 0.5388], ["O", "1a", 0.9773, 0.6753, 0.1003]], "relaxed_in": "r²SCAN+U (U = 2.4 eV on Ni, 1.7 eV on Mn and 1.4 eV on Ti)", "starting_structure": "a calculated one from the Materials Project"}, "values": {"magnetic_order": "antiferromagnetic", "kind_of_order_is_decided_in_this_method": true, "net_moment_μB_per_formula_unit": 0.0, "site_moments_μB": {"Ni": [1.7, -1.7], "Mn": [4.11, -4.11], "Ti2": [0.04, -0.04]}, "list_of_orders": [{"order": "the ground state's order (spins opposed in none of the Mn–Ni pairs at 5.07 Å, none at 5.10 Å, all at 5.39 Å and all at 5.61 Å)", "energy_meV_per_magnetic_atom": -1.6}, {"order": "spins opposed in none of the Mn–Ni pairs at 5.07 Å, all at 5.10 Å, all at 5.39 Å and none at 5.61 Å", "energy_meV_per_magnetic_atom": -1.3}, {"order": "spins opposed in all of the Mn–Ni pairs at 5.07 Å, none at 5.10 Å, none at 5.39 Å and all at 5.61 Å", "energy_meV_per_magnetic_atom": -1.3}, {"order": "spins opposed in half of the Mn–Ni pairs at 5.07 Å, half at 5.10 Å, all at 5.39 Å and none at 5.61 Å", "energy_meV_per_magnetic_atom": -1.1}, {"order": "Mn opposed to Ni (spins opposed in all of the Mn–Ni pairs at 5.07 Å, all at 5.10 Å, all at 5.39 Å and all at 5.61 Å)", "energy_meV_per_magnetic_atom": -0.8}, {"order": "parallel spins", "energy_meV_per_magnetic_atom": 0}]}, "ground_state": {"method": "r²SCAN+U", "program": "dft", "energy_above_hull_meV_per_atom": 12}, "notes_on_the_results": {"notes": ["By their coarse meshes of k-points, the list's energies can be several meV off.", "Spins are parallel out to 5.10 Å, and opposed in all of the Mn–Ni pairs at 5.39 Å and in all of the Mn–Mn pairs at 5.50 Å. The spins form alternating (010) layers, 4.6 Å apart.", "This is the lowest state found from 16 collinear starts. The list's distances and energies, per Ni or Mn atom, are from rougher runs with fewer k-points, on the structure relaxed from parallel spins. With the full k-points, and relaxed only where that promised a gain, this state lies 1.6 meV per Ni or Mn atom below parallel spins. Relaxing this order promised next to no gain, so its structure is the one to which the parallel start relaxed. The list leaves out further states, from −1.0 up."]}}